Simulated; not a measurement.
{"formula": "HoPaN2Se", "space_group": "I4mm", "property": "effective masses", "method": {"name": "r²SCAN without spin–orbit coupling or phonons, as the bare bands' conductivity masses, averaged over each edge's carriers at 300 K", "program": "Our DFT code and BoltzTraP2 26.3.1", "known_error": "We have no test on f bands, whose masses depend strongly on the functional."}, "notes": ["A carrier's mass is the harmonic mean over directions.", "The distance to the next band is the least at one k-point, among the states within 0.1 eV of the edge.", "Real 4f levels, which are left out, can lie within the gap, and then take the place of a band edge.", "Spin–orbit coupling splits a degenerate valence top, and can make the holes' density-of-states mass lighter.", "In reality an actinide's 5f bands are much changed by spin–orbit coupling and by correlation, which are left out, so the figures for any edge that is made of them are only a rough guide.", "Coordinates of k are in the reciprocal axes of the conventional cell.", "The remaining notes are on the crystal's structure and ground state.", "Few compounds of Pa have been made, so a missing competing phase is likelier than usual.", "Ho is calculated as trivalent, with its 4f electrons held in the core, so their moment and levels are left out. Its PAW file is pslibrary's, regenerated with an added f projector that was set by agreement with VASP.", "The gap in r²SCAN is typically 20 to 30% too narrow, by our tests.", "With spin–orbit coupling a gap in r²SCAN is usually too narrow, so it needn't be nearer the real one than the gap without.", "The ground state's values with spin–orbit coupling are our DFT code's without it, plus the changes that VASP finds in r²SCAN, since our DFT code can't add it with our PAW files that hold 4f electrons in the core."], "caution": "The crystal's structure or ground state is in some doubt; see the notes after the results.", "values": {"electron_mass_mₑ": 1.6, "electron_masses_by_direction_mₑ": {"in the ab plane": 1.3, "along c": 2.8}, "electron_density_of_states_mass_mₑ": 1.5, "effective_density_of_conduction_states_at_300_K_per_cm3": 4.6e+19, "conduction_bottom_at": "zone-boundary point k = (0, 0, 1)", "distance_to_the_next_conduction_band_eV": 0.18, "hole_mass_mₑ": 0.7, "hole_masses_by_direction_mₑ": {"in the ab plane": 0.58, "along c": 1.1}, "hole_density_of_states_mass_mₑ": 1.8, "effective_density_of_valence_states_at_300_K_per_cm3": 5.8e+19, "valence_top_at": "Γ", "distance_to_the_next_valence_band_eV": 0.0}, "structure": {"cell": {"a": 3.878, "c": 12.096}, "sites": [["Ho", "2a", 0, 0, 0], ["Pa", "2a", 0, 0, 0.3206], ["N", "4b", 0, 0.5, 0.4016], ["Se", "2a", 0, 0, 0.6571]], "relaxed_in": "r²SCAN", "starting_structure": "a calculated one from the Alexandria database"}, "ground_state": {"method": "r²SCAN", "program": "our DFT code", "energy_above_hull_meV_per_atom": 0, "magnetic_order_without_4f_moments": "none"}, "notes_on_the_results": {"notes": ["Two bands meet at the valence top, to within 5 meV.", "The remaining notes are on the crystal's structure and ground state.", "The ground state's band edges weren't searched for again with spin–orbit coupling, so its gap with that may be too wide."]}, "run_times": {"this_property": ["Our DFT code, r²SCAN single point with band energies, 7 runs (5 atoms, 100 k-points): from 11 s (bands at 65 k-points) to 36 s (bands at 320 k-points) on 4 vCPUs (Intel Xeon), summing to 2.4 min.", "BoltzTraP2, band interpolation and Boltzmann transport (5 atoms, 6 bands, 679 irreducible k-points): 39 s on 4 vCPUs (AMD EPYC).", "Together these used 12 vCPU-minutes."]}}